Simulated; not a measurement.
{"formula": "Sr3Mg2Bi4", "space_group": "C2/m", "property": "electric field gradients and quadrupole couplings", "method": {"name": "r²SCAN+rVV10", "program": "dft", "known_error": "In our tests on 74 crystals, 83 quadrupole couplings of various elements lay typically 10% from the measured ones, and within 25% four times in five, though small ones can be far off."}, "notes": ["The gradients are for atoms at rest. Vzz is the tensor's principal value of largest size. A coupling is the size of eQVzz/h, for the isotope's tabulated quadrupole moment Q (Stone, IAEA, INDC(NDS)-0833, 2021, and for Bi arXiv:2503.19488). A site's number counts its element's sites in the structure's order. The gradients are calculated with harder PAW data than usual, which can change the gradients at elements other than Bi by about a tenth.", "Spin–orbit coupling is left out, which can move the gradients at and beside Bi. In our tests it moved some heavy elements' by next to nothing, and Bi's in Bi₂Se₃ by over half."], "caution": "Some of these results are doubtful; see the notes after them.", "values": {"sites": {"Sr1": {"Vzz_1e21_V_per_m2": 3.98, "asymmetry": 0.52, "isotope": "87Sr", "quadrupole_coupling_size_MHz": 29.4, "highest_NQR_line_MHz": 4.78}, "Sr2": {"Vzz_1e21_V_per_m2": 1.69, "asymmetry": 0.33, "isotope": "87Sr", "quadrupole_coupling_size_MHz": 12.4, "highest_NQR_line_MHz": 2.06}, "Mg": {"Vzz_1e21_V_per_m2": 0.31, "asymmetry": 0.55, "isotope": "25Mg", "quadrupole_coupling_size_MHz": 1.51, "highest_NQR_line_MHz": 0.43}, "Bi1": {"Vzz_1e21_V_per_m2": -12.5, "asymmetry": 0.15, "Vzz_axis": "at 51° to its shortest bond (to Mg)", "isotope": "209Bi", "quadrupole_coupling_size_MHz": 128, "highest_NQR_line_MHz": 21.2}, "Bi2": {"Vzz_1e21_V_per_m2": 93.1, "asymmetry": 0.18, "Vzz_axis": "along c (towards a neighbouring Bi)", "isotope": "209Bi", "quadrupole_coupling_size_MHz": 950, "highest_NQR_line_MHz": 158}}}, "structure": {"cell": {"a": 17.382, "b": 4.798, "c": 7.758, "beta": 112.01}, "sites": [["Sr", "2a", 0, 0, 0], ["Sr", "4i", 0.1379, 0, 0.5753], ["Mg", "4i", 0.3242, 0, 0.0195], ["Bi", "4i", 0.2097, 0, 0.2175], ["Bi", "4i", 0.4987, 0, 0.3028]], "relaxed_in": "r²SCAN+rVV10", "starting_structure": "a calculated one from the Alexandria database"}, "ground_state": {"method": "r²SCAN+rVV10", "program": "dft", "energy_above_hull_meV_per_atom": 25, "magnetic_order": "none"}, "notes_on_the_results": {"notes": ["By Löwdin's projections, Bi1's p orbital along the axis of Vzz holds 1.46 electrons, and the two across it 1.45 each on average; Bi2's p orbital along the axis of Vzz holds 0.96 electrons, and the two across it 1.43 each on average. These counts move charge from anions to cations, so they compare only between sites with like neighbours, and to about 0.03 electron. In our tests such counts followed large changes of a gradient, but not always those of about 10%.", "At Sr1, Sr2 and Mg, a coarser mesh of k-points may change the gradient by up to a quarter, or by 0.04 × 10²¹ V/m² where it is small."]}, "run_times": {"this_property": ["r²SCAN+rVV10 single point with electric field gradients, 2 runs (9 atoms, 800 eV cutoff): 52 s (648 k-points) and 1.9 min (1,536 k-points) on 16 vCPUs (AMD EPYC).", "r²SCAN+rVV10 single point (9 atoms, 360 k-points): 21 s on 16 vCPUs (AMD EPYC).", "Together these used 51 vCPU-minutes."]}}